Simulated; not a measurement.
{"what": "Modifying a surface, as before an etch: H replaced by I, on Si(100)-(2×1), with one H on each dimer atom", "coverage": "2 exchanges in the cell, which is 1.7 per nm², or 1/4 for each (1×1) cell of the unreconstructed face", "series": "The coverage changes, through 1, 2, 4, 6 and 8 in the cell.", "method": "Plane-wave PAW DFT in our DFT code, with a smooth cutoff centred on 570 eV, a Γ-centred 3×3 mesh, a dipole correction, and Gaussian smearing of 0.02 eV, extrapolated to zero. Slabs and gases were relaxed in r²SCAN+rVV10. RPBE, rev-vdW-DF2 and HSE06 are single points on the r²SCAN+rVV10 structures and lattice, and of those only rev-vdW-DF2 has dispersion. The cell keeps the untreated lattice, so a modified layer can be strained. Energies have no zero-point, thermal or spin–orbit terms, and none is a barrier. Each slab's energy had a search for lower electronic states, spin-polarised ones included (a lighter one in HSE06). Each gas is the lowest of a few shapes, in each functional's own lowest spin, which needn't be the measured ground state.", "starting_surface": "H₂₄Si₅₆, over 118.2 Å². The slab was cut from the bulk crystal, with 7 atomic layers and an H-capped back. The lowest 2 layers and their H are held. This is the flat monohydride, whereas a wafer that was last cleaned in HF is rougher and richer in H.", "search": "Basin hopping with short anneals, on the learned potentials PET-MAD-XS and PET-MAD-S (1.6), which have no spin, tried 5,309 structures, with the added atoms on the surface, in its bonds and beneath it. The lowest structures on like materials and with other added elements were also tried here, first on a learned potential. The surface's own atoms could move, but none was added or lost beyond the exchange, which fixes only the net composition. A structure didn't count if a molecule had come off (but for a hydride that hydrogen bonds hold), if two like added atoms had bonded, if one lay among the held atoms, or if it stood over 6 Å above the starting top. DFT calculated 5 of them and relaxed 5, with PET-MAD-S choosing the optimiser's steps. The lowest in this cell needn't be the real surface's form, nor one that it can reach.", "known_errors": "This kind's check against measurements passed for structures, and missed for energies and levels. In r²SCAN+rVV10, 25 bond lengths of adatoms on metals, Si and Ge were off by a mean 1.3% (0.03 Å), and the commonest site was right in all 30 layers, though for I on Ni(100) the lowest structure was a rebuilt one, and not the measured overlayer. It overbound H, O, Cl and I on metals by a mean 12% of the bond to the free atom (0.41 eV in 14 cases, against a mark of 8%), and by 28% in the four with a halogen. On those 14, rev-vdW-DF2 erred by 12% and RPBE by 5%. They take the lowest calculated coverage, which can be below the measured one. In r²SCAN+rVV10, eight changes of a work function, ionisation energy or electron affinity were off by a mean 38% (0.51 eV, against a mark of 25%), and 11 of 12 measured signs were right. The largest error was 87% (2.6 eV), for O on diamond, where the search found a rebuilt layer that the real surface needn't have. No binding energy was checked on a semiconductor. Against nine measured enthalpies of reactions among main-group gases, the bare electronic energies were off by a mean 2% (0.16 eV) in r²SCAN+rVV10, 8% in RPBE, 5% in rev-vdW-DF2 and 2% in HSE06. Against four of tungsten's fluorides, which also lack spin–orbit coupling, r²SCAN+rVV10 overbound by a mean 7% (0.9 eV). Removal energies haven't been checked against measurements, and aren't etch rates. They can jump by several eV between coverages, with how well the hole heals. Of about 1,600 whose remaining atoms another calculation also reached, a fifth were over 10% lower with the rest in its lowest known form. RPBE's removal energies can be far below the others'. In one test each on Si, TiN and HfO₂, relaxing the slabs in RPBE at its own volume raised them by 1, 5 and 19% (up to 0.65 eV), which closed under a fifth of that difference. A second search, twice as hard and from another seed, ended over 0.05 eV a cell above or below the first in 3 of 78 plain overlayers, and in 33 of 76 rebuilt layers. Those 33 differed by a median 3% of the mean reaction energy (0.04 eV), and four by over 10%. On the same structures and one k-point, VASP differed from our DFT code by a mean 0.7% in both 173 reaction energies (0.01 eV) and 100 removal energies (0.03 eV).", "lowest_structure_in_r²SCAN+rVV10": "The added atoms lie on the surface, and break none of its back bonds.", "reaction_energies_eV (negative is downhill)": [{"reaction": "H(surface) + HI(g) → I(surface) + H₂(g)", "mean_from_the_starting_surface": {"r²SCAN+rVV10": -0.96, "RPBE": -0.68, "rev-vdW-DF2": -0.96, "HSE06": -0.73}, "methods_on_its_sign": "they agree", "mean_from_1_to_2_in_the_cell": {"r²SCAN+rVV10": -0.96, "RPBE": -0.68, "rev-vdW-DF2": -0.96, "HSE06": -0.72}}, {"reaction": "H(surface) + 1/2 I₂(g) → I(surface) + 1/2 H₂(g)", "mean_from_the_starting_surface": {"r²SCAN+rVV10": -1.01, "RPBE": -0.72, "rev-vdW-DF2": -0.97, "HSE06": -0.8}, "methods_on_its_sign": "they agree"}], "taking_off_an_atom": {"about": "The energy to take one atom of the surface into the gas, alone or with ligands from within 5 Å. PET-MAD-S ranked up to 12 unlike atoms that have enough within that reach, mostly with only their own and the nearest others, and DFT relaxed what the easiest of those left behind. That had no further search, so each value is an upper bound on its reaction's energy in this cell. A lone atom was taken from a modified site. Bonds and moves are net changes, since a like atom can drop into the hole. Only these products were tried.", "from_this_surface": [{"leaves_as": "SiI(g)", "its_unpaired_electrons_in_r²SCAN+rVV10": 1, "energy_eV": {"r²SCAN+rVV10": 6.41, "RPBE": 5.29, "rev-vdW-DF2": 5.98, "HSE06": 6.21}, "methods_on_the_sign": "they agree", "bonds_cut": {"Si–Si": 3}, "its_ligands": "It had 1 of its 1 ligand already.", "atoms_tried": 4, "largest_move_of_the_rest_Å": 0.73}, {"leaves_as": "SiI₂(g)", "its_unpaired_electrons_in_r²SCAN+rVV10": 0, "energy_eV": {"r²SCAN+rVV10": 6.14, "RPBE": 4.86, "rev-vdW-DF2": 5.66, "HSE06": 5.9}, "methods_on_the_sign": "they agree", "bonds_cut": {"Si–Si": 3, "Si–H": 1, "Si–I": 2}, "net_bonds_gained_by_the_rest": {"Si–H": 1}, "its_ligands": "It had none of its 2 ligands, and took 2 from other atoms.", "atoms_tried": 2, "largest_move_of_the_rest_Å": 2.49}], "from_the_starting_surface": [{"leaves_as": "SiH(g)", "its_unpaired_electrons_in_r²SCAN+rVV10": 1, "energy_eV": {"r²SCAN+rVV10": 6.92, "RPBE": 6.04, "rev-vdW-DF2": 6.48, "HSE06": 6.86}, "methods_on_the_sign": "they agree", "bonds_cut": {"Si–Si": 3}, "its_ligands": "It had 1 of its 1 ligand already.", "atoms_tried": 3, "largest_move_of_the_rest_Å": 1.04, "with_the_rest_in_its_lowest_known_form": {"about": "Another calculation reached a lower structure of the remaining atoms, by taking SiI off the surface with H replaced by I (1 in the cell). Getting there from this one may take several hops, which weren't calculated.", "energy_eV": {"r²SCAN+rVV10": 6.76, "RPBE": 5.9, "rev-vdW-DF2": 6.31, "HSE06": 6.73}}}]}, "the_modified_layer": {"about": "All in r²SCAN+rVV10, as means over each group. For the surface's own atoms, two numbers are the values before and after the modification. Bonds are judged by distance. A back bond joins two of the starting surface's atoms, other than H and terminal groups, and counts as broken once it's 25% longer or another atom has gone into it. ICOHP (more negative for a stronger covalent bond, and not a bond energy) and the bond order ICOBI come from our DFT code's own, still provisional projection, and compare only between bonds of the same elements. Bader's charges are left out where their basins are in doubt. Löwdin's depend on the projection, and show only trends.", "added_atoms": [{"atoms": "2 I, bonded to 1 Si", "height_over_those_Å": 2.28, "Bader_charge_e": -0.56, "Löwdin_charge_e": -0.11, "I–Si": {"length_Å": 2.478, "ICOHP_eV": -5.31, "ICOBI": 0.93}}], "lowest_and_highest_added_atom_over_the_starting_top_Å": [0.84, 0.84], "mean_distance_to_the_nearest_like_added_atom_Å": {"I": 7.69}, "the_surface's_atoms": [{"atoms": "2 Si, bonded to 1 I of the added atoms", "rise_Å": -0.05, "Bader_charge_e": [0.68, 0.35], "change_of_Löwdin_charge_e": 0.02, "back_bonds_an_atom": {"before": 3.0, "kept": 3.0}, "kept_back_bonds": {"to": "Si", "length_Å": [2.373, 2.372], "ICOHP_eV": [-5.35, -5.32], "ICOBI": [0.934, 0.905]}}], "broken_back_bonds_in_the_cell": 0}, "levels_eV": {"about": "The edges are the highest filled and lowest empty levels on the mesh, from the vacuum over the top face. The whole slab's are often states of its untreated back, so the upper half's take only levels with a third or more of their weight above about the starting slab's middle, and can jump by 1 eV or more as a level crosses that share. They are a thin slab's, which may be surface states, and aren't the bulk's ionisation energy or electron affinity.", "edges": {"r²SCAN+rVV10": {"before": {"whole_slab": [-5.22, -3.77], "upper_half": [-5.22, -3.77]}, "after": {"whole_slab": [-5.56, -4.13], "upper_half": [-5.56, -4.13]}}, "HSE06": {"before": {"whole_slab": [-5.46, -3.59], "upper_half": [-5.46, -3.59]}, "after": {"whole_slab": [-5.83, -3.98], "upper_half": [-5.83, -3.98]}}}, "rise_of_the_vacuum_level_over_the_held_atoms'_potential": {"r²SCAN+rVV10": 0.35, "RPBE": 0.32, "rev-vdW-DF2": 0.32, "HSE06": 0.38}}, "other_structures": {"others_that_r²SCAN+rVV10_relaxed_to_within_0.01_to_0.2_eV_a_cell": 2, "some_with_other_sites_or_bonds (which needn't be the next lowest)": [{"r²SCAN+rVV10_energy_above_this_one_eV_a_cell": 1.32, "added_atoms": "1 I bonded to 1 Si; 1 I bonded to 2 Si. Broken bonds of the surface's own: 1."}]}, "structure": {"about": "Relaxed in r²SCAN+rVV10, in Cartesian Å, and without its 52 deepest atoms.", "cell": [[10.872, 0.0, 0.0], [0.0, 10.872, 0.0], [0.0, 0.0, 30.0]], "added": ["I 10.70 2.89 13.18", "I 5.26 8.33 13.18"], "others": ["H 2.56 0.16 12.36", "H 7.99 5.59 12.36", "H 5.31 2.85 12.35", "H 10.74 8.28 12.35", "H 8.27 10.76 12.34", "H 2.83 5.32 12.34", "Si 4.93 3.23 10.96", "Si 10.36 8.66 10.96", "Si 8.66 10.37 10.96", "Si 3.22 4.93 10.96", "Si 2.21 0.50 10.95", "Si 7.65 5.94 10.95", "Si 5.94 7.65 10.89", "Si 0.51 2.21 10.89", "Si 4.00 1.44 9.73", "Si 9.44 6.87 9.73", "Si 6.72 4.15 9.73", "Si 1.28 9.59 9.73", "Si 1.44 4.01 9.71", "Si 4.14 6.71 9.71", "Si 6.88 9.45 9.71", "Si 9.58 1.27 9.71", "Si 10.87 5.44 8.48", "Si 2.71 8.16 8.48", "Si 5.43 0.01 8.48", "Si 8.15 2.72 8.48"]}, "run_times": ["r²SCAN+rVV10 relaxation of the starting surface in our DFT code, with other functionals' single points (80 atoms): 309 s on 16 vCPUs (AMD EPYC).", "r²SCAN+rVV10 relaxations of a gas in our DFT code, with other functionals' single points, 6 runs (2 to 3 atoms): 29 to 686 s each on 8 vCPUs (AMD EPYC).", "relaxations with the treatment undone, on the learned potential PET-MAD-S (1.6): 124 s on 16 vCPUs (Intel Xeon 6975P-C).", "r²SCAN+rVV10 relaxations of the surfaces that products leave behind, in our DFT code, with other functionals' single points, 2 runs (77 to 78 atoms): 731 to 11,102 s each on 16 vCPUs (AMD EPYC, AMD EPYC 9755).", "HSE06 single points in our DFT code, from r²SCAN+rVV10's states (80 atoms): 49 s on one H200.", "a look for atoms to remove, on the learned potential PET-MAD-S (1.6), 2 runs: 27 to 38 s each on 16 vCPUs (AMD EPYC, AMD EPYC 9755).", "basin hopping on the learned potentials PET-MAD-XS and PET-MAD-S (1.6), 2 runs (80 atoms): 665 to 1,068 s each on 16 vCPUs (AMD EPYC, Intel Xeon).", "r²SCAN+rVV10 relaxations of a coverage's candidates in our DFT code, with other functionals' single points, 2 runs (80 atoms): 307 to 1,391 s each on 16 vCPUs (AMD EPYC, AMD EPYC 9755).", "relaxations with a learned potential, and not DFT, 2 runs (80 atoms): 1 s each on one shared H100.", "HSE06 single points in our DFT code, from r²SCAN+rVV10's states (80 atoms): 2,982 s on 32 vCPUs (Intel Xeon)."]}